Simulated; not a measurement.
{"series": "Responses to fields and strains: Hf0.5Zr0.5O2 with 2n Al on cation sites and n anion vacancies, in a cell of 32 formula units, as a (001) film at -2% strain", "what_changes": "the number n", "about": "These values are gathered from the members' own records, and the series may have further members that aren't given here. A pair of members is compared in the methods that have both. The methods disagree on it if two put it in opposite orders, each by more than any stated margin, and it's otherwise too close to tell if one is within that margin. Signs are counted likewise. A percentage is null where the mean size is within the margin. Agreement between methods doesn't show that they're right.", "quantities": [{"quantity": "the polar phase's static permittivity normal to the film", "methods_and_checks": ["DFT, for one domain at 0 K, from structures that the learned potential PET-MAD proposed. Each functional has its own relaxations. Against measurements, the static permittivity of stress-free cells in r²SCAN+rVV10 had errors of −31 to +145% (8 values) in HfO2 and its alloys and −11 to +27% (6 values) in ZrO2 and its alloys."], "members": [{"member": "n = 0 (Hf16Zr16O64)", "r²SCAN+rVV10": 22.9, "r²SCAN": 23.4, "PBEsol": 23.7, "LDA": 22.4}, {"member": "n = 1 (Hf15Zr15Al2O63)", "r²SCAN+rVV10": 27.7, "r²SCAN": 29.5, "PBEsol": 28.4, "LDA": 27.2}, {"member": "n = 2 (Hf14Zr14Al4O62)", "note": "No value in r²SCAN+rVV10. It relaxed to a structure nearer to the tetragonal phase."}], "agreement": {"margin": 0.3, "all methods": {"on_each_member's_sign": {"agree": 2, "disagree": 0}, "on_each_pair's_order": {"agree": 1, "disagree": 0}}, "r²SCAN against r²SCAN+rVV10": {"on_each_member's_sign": {"agree": 2, "disagree": 0}, "on_each_pair's_order": {"agree": 1, "disagree": 0}, "mean_difference": 1.15, "mean_absolute_difference_as_percent_of_the_mean_size": 4.5, "mean_absolute_difference_in_changes_between_members_as_percent_of_their_mean_size": 27.1}, "PBEsol against r²SCAN+rVV10": {"on_each_member's_sign": {"agree": 2, "disagree": 0}, "on_each_pair's_order": {"agree": 1, "disagree": 0}, "mean_difference": 0.75, "mean_absolute_difference_as_percent_of_the_mean_size": 3.0, "mean_absolute_difference_in_changes_between_members_as_percent_of_their_mean_size": 2.1}, "LDA against r²SCAN+rVV10": {"on_each_member's_sign": {"agree": 2, "disagree": 0}, "on_each_pair's_order": {"agree": 1, "disagree": 0}, "mean_difference": -0.5, "mean_absolute_difference_as_percent_of_the_mean_size": 2.0, "mean_absolute_difference_in_changes_between_members_as_percent_of_their_mean_size": 0.0}}}, {"quantity": "the polar phase's e33, in C/m²", "methods_and_checks": ["DFT, for one domain at 0 K, from structures that the learned potential PET-MAD proposed. Each functional has its own relaxations. Signs are for an axis along the polarisation, as counted from the fluorite structure. This quantity wasn't checked against measurements in HfO2 or ZrO2."], "members": [{"member": "n = 0 (Hf16Zr16O64)", "r²SCAN+rVV10": -0.9, "r²SCAN": -0.71, "PBEsol": -0.82, "LDA": -1.05}, {"member": "n = 1 (Hf15Zr15Al2O63)", "r²SCAN+rVV10": -0.63, "r²SCAN": -0.67, "PBEsol": -0.46, "LDA": -0.59}, {"member": "n = 2 (Hf14Zr14Al4O62)", "note": "No value in r²SCAN+rVV10. It relaxed to a structure nearer to the tetragonal phase."}], "agreement": {"margin": 0.015, "all methods": {"on_each_member's_sign": {"agree": 2, "disagree": 0}, "on_each_pair's_order": {"agree": 1, "disagree": 0}}, "r²SCAN against r²SCAN+rVV10": {"on_each_member's_sign": {"agree": 2, "disagree": 0}, "on_each_pair's_order": {"agree": 1, "disagree": 0}, "mean_difference": 0.075, "mean_absolute_difference_as_percent_of_the_mean_size": 15.0, "mean_absolute_difference_in_changes_between_members_as_percent_of_their_mean_size": 85.2}, "PBEsol against r²SCAN+rVV10": {"on_each_member's_sign": {"agree": 2, "disagree": 0}, "on_each_pair's_order": {"agree": 1, "disagree": 0}, "mean_difference": 0.125, "mean_absolute_difference_as_percent_of_the_mean_size": 16.3, "mean_absolute_difference_in_changes_between_members_as_percent_of_their_mean_size": 33.3}, "LDA against r²SCAN+rVV10": {"on_each_member's_sign": {"agree": 2, "disagree": 0}, "on_each_pair's_order": {"agree": 1, "disagree": 0}, "mean_difference": -0.055, "mean_absolute_difference_as_percent_of_the_mean_size": 12.4, "mean_absolute_difference_in_changes_between_members_as_percent_of_their_mean_size": 70.4}}}, {"quantity": "the polar phase's d33 with its plane clamped, in pm/V", "methods_and_checks": ["DFT, for one domain at 0 K, from structures that the learned potential PET-MAD proposed. Each functional has its own relaxations. Signs are for an axis along the polarisation, as counted from the fluorite structure. This quantity wasn't checked against measurements in HfO2 or ZrO2."], "members": [{"member": "n = 0 (Hf16Zr16O64)", "r²SCAN+rVV10": -2.13, "r²SCAN": -1.66, "PBEsol": -2.01, "LDA": -2.47}, {"member": "n = 1 (Hf15Zr15Al2O63)", "r²SCAN+rVV10": -1.54, "r²SCAN": -1.89, "PBEsol": -1.15, "LDA": -1.36}, {"member": "n = 2 (Hf14Zr14Al4O62)", "note": "No value in r²SCAN+rVV10. It relaxed to a structure nearer to the tetragonal phase."}], "agreement": {"margin": 0.05, "all methods": {"on_each_member's_sign": {"agree": 2, "disagree": 0}, "on_each_pair's_order": {"agree": 0, "disagree": 1}}, "r²SCAN against r²SCAN+rVV10": {"on_each_member's_sign": {"agree": 2, "disagree": 0}, "on_each_pair's_order": {"agree": 0, "disagree": 1}, "mean_difference": 0.06, "mean_absolute_difference_as_percent_of_the_mean_size": 22.3, "mean_absolute_difference_in_changes_between_members_as_percent_of_their_mean_size": 139.0}, "PBEsol against r²SCAN+rVV10": {"on_each_member's_sign": {"agree": 2, "disagree": 0}, "on_each_pair's_order": {"agree": 1, "disagree": 0}, "mean_difference": 0.255, "mean_absolute_difference_as_percent_of_the_mean_size": 13.9, "mean_absolute_difference_in_changes_between_members_as_percent_of_their_mean_size": 45.8}, "LDA against r²SCAN+rVV10": {"on_each_member's_sign": {"agree": 2, "disagree": 0}, "on_each_pair's_order": {"agree": 1, "disagree": 0}, "mean_difference": -0.08, "mean_absolute_difference_as_percent_of_the_mean_size": 14.2, "mean_absolute_difference_in_changes_between_members_as_percent_of_their_mean_size": 88.1}}}, {"quantity": "the tetragonal phase's static permittivity normal to the film, with its fourfold axis along the film's normal", "methods_and_checks": ["DFT, for one domain at 0 K, from structures that the learned potential PET-MAD proposed. Each functional has its own relaxations. Against measurements, the static permittivity of stress-free cells in r²SCAN+rVV10 had errors of −31 to +145% (8 values) in HfO2 and its alloys and −11 to +27% (6 values) in ZrO2 and its alloys."], "members": [{"member": "n = 0 (Hf16Zr16O64)", "r²SCAN+rVV10": 17.3, "r²SCAN": 17.2, "PBEsol": 18.5, "LDA": 18.8}, {"member": "n = 2 (Hf14Zr14Al4O62)", "note": "In every method the tetragonal cell has distorted with the cell's own period, and only 43% of the Hf and Zr that could have eight bonds keep them. That can halve its permittivity.", "r²SCAN+rVV10": 21.3, "PBEsol": 22.5}], "agreement": {"margin": 0.2, "all methods": {"on_each_member's_sign": {"agree": 2, "disagree": 0}, "on_each_pair's_order": {"agree": 1, "disagree": 0}}, "PBEsol against r²SCAN+rVV10": {"on_each_member's_sign": {"agree": 2, "disagree": 0}, "on_each_pair's_order": {"agree": 1, "disagree": 0}, "mean_difference": 1.2, "mean_absolute_difference_as_percent_of_the_mean_size": 6.2, "mean_absolute_difference_in_changes_between_members_as_percent_of_their_mean_size": 0.0}}}, {"quantity": "the monoclinic phase's static permittivity normal to the film, with its long axis (when stress-free) along the film's normal and its twofold axis in the film's plane", "methods_and_checks": ["DFT, for one domain at 0 K, from structures that the learned potential PET-MAD proposed. Each functional has its own relaxations. Against measurements, the static permittivity of stress-free cells in r²SCAN+rVV10 had errors of −31 to +145% (8 values) in HfO2 and its alloys and −11 to +27% (6 values) in ZrO2 and its alloys."], "members": [{"member": "n = 0 (Hf16Zr16O64)", "r²SCAN+rVV10": 15.1, "r²SCAN": 15.4, "PBEsol": 15.6, "LDA": 14.9}, {"member": "n = 1 (Hf15Zr15Al2O63)", "r²SCAN+rVV10": 15.7, "r²SCAN": 15.9, "PBEsol": 17.0, "LDA": 15.6}, {"member": "n = 2 (Hf14Zr14Al4O62)", "r²SCAN+rVV10": 15.4, "PBEsol": 15.9}], "agreement": {"margin": 0.2, "all methods": {"on_each_member's_sign": {"agree": 3, "disagree": 0}, "on_each_pair's_order": {"agree": 3, "disagree": 0}}, "PBEsol against r²SCAN+rVV10": {"on_each_member's_sign": {"agree": 3, "disagree": 0}, "on_each_pair's_order": {"agree": 3, "disagree": 0}, "mean_difference": 0.767, "mean_absolute_difference_as_percent_of_the_mean_size": 5.0, "mean_absolute_difference_in_changes_between_members_as_percent_of_their_mean_size": 133.3}, "r²SCAN against r²SCAN+rVV10": {"on_each_member's_sign": {"agree": 2, "disagree": 0}, "on_each_pair's_order": {"agree": 1, "disagree": 0}, "mean_difference": 0.25, "mean_absolute_difference_as_percent_of_the_mean_size": 1.6, "mean_absolute_difference_in_changes_between_members_as_percent_of_their_mean_size": 16.7}, "LDA against r²SCAN+rVV10": {"on_each_member's_sign": {"agree": 2, "disagree": 0}, "on_each_pair's_order": {"agree": 1, "disagree": 0}, "mean_difference": -0.15, "mean_absolute_difference_as_percent_of_the_mean_size": 1.0, "mean_absolute_difference_in_changes_between_members_as_percent_of_their_mean_size": 16.7}}}]}